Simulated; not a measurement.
{"step": "TiBr4* → TiBr3* + Br*", "covered_by": "CH3CH(CH2)CH3*, 5 in the cell, or 3.6 a nm²", "abbreviations": {"CH3CH(CH2)CH3": "isobutyl, C4H9"}, "face": "Al₃Ti(110)", "about": "Part of a network of reactions for the thermal atomic layer deposition of Al3Ti on itself. The slab was cut from the crystal at rev-vdW-DF2's lattice (a = 3.833, c = 8.610 Å), and is 8.1 Å thick, with its lowest 57% of atoms held and Al outermost. In rev-vdW-DF2 it had the lowest surface energy of 23 endings of 9 low-index faces that aren't polar, each in its smallest cell, at chemical potentials midway between those of the film's equilibria with its two neighbouring solids. In rev-vdW-DF2's tests of this slab with Cl, CO and an adatom, a finer k-mesh than the energies' moved an energy of adsorption by up to 0.03 eV (1.9%), a wider cell (where the site was the same) by 0.007 eV (0.5%), and more held layers by 0.07 eV (4.5%), where the percentages are of those energies' mean size.", "method": "Plane-wave PAW DFT in our DFT code. rev-vdW-DF2 made the structures and vibrations, from starts that learned potentials proposed, and r²SCAN+rVV10, optB88-vdW and RPBE are single points on those structures. optB88-vdW is close kin to rev-vdW-DF2, so their agreement shows little. RPBE has no dispersion, so it binds large fragments too weakly, to the slab and to each other. A star marks what is adsorbed. Energies are electronic, with no zero-point energy unless they say so. PET-MAD ran with D3 dispersion. The slab is Al66Ti18, with its lowest 48 atoms held, in a cell of 1.40 nm² by 27.5 Å, with a dipole correction. Its k-mesh is 2×2 shifted for structures and 3×3 shifted for energies, which are extrapolated from a Gaussian smearing of 0.2 eV. Each energy had a search for lower electronic states. rev-vdW-DF2's also tested for a magnet, and the other methods have spin only where it found one. In a bond or a structure the slab's atoms are marked (s) and the layer's (l), and z is from the slab's highest atom under the layer alone. Atoms count as bonded within 1.22 times the sum of their covalent radii plus 0.1 Å, and hollows of different stacking aren't told apart. Wavenumbers are with the slab held still, so by the reduced mass the stretch of a bond to one of its atoms is too low, by up to about half where that atom is much the lighter. The layer is held still too, so the stretch of a heavy atom's bond to one of its light atoms can be several times too low. The layer's copies are spectators, and whatever the equation names is added to them. Every structure has that same count, which stay whole on the slab but are arranged anew, and its energy is taken against the layer alone, as its own search arranged it, which needn't be the lowest way. What is added can squeeze the spectators into the rest of a small cell, which can cost more than on a wide face at this coverage. Only a metal atom that is added, bare or in a complex, may bond to spectators, and not if one of its ligands is their like. Any other bond to one counts as another species, and so as another step. Whether such a layer would form, or last at a process's temperature, isn't tested here. Each reactant and product is at its lowest found, in a cell of its own with the whole layer. But TiBr4* was sought by landing the free molecule, so a lower form may lie behind a barrier. A path may pass through such a form, and the values still count from the given one.", "the_layer_alone_in_rev-vdW-DF2": {"copies_by_their_bonds": {"C to 1 Al": 5}}, "search": "The learned potential PET-MAD began 18 scans and 40 guesses with the bonds half made, tried tops in 64 further arrangements of the spectators, and refined the lowest. DFT tried 3 of its lowest paths, and a lower one may exist. Moves between sites, of the spectators too, are taken to be faster than the step.", "known_errors": ["Against 15 barriers of small molecules on Ru, Rh, Ir and NiAl, derived from measurements (three are those of functionals that match molecular beams, one of them RPBE), the mean absolute error was 0.41 eV (46% of the mean size) in rev-vdW-DF2, 0.50 (55%) in r²SCAN+rVV10, 0.35 (39%) in optB88-vdW and 0.16 (18%) in RPBE. On average rev-vdW-DF2 put the 7 from the gas 0.56 eV (77%) too low, the 5 splittings on the surface 0.29 eV (31%) too low and the 3 recombinations 0.28 eV (22%) too high. In rev-vdW-DF2, 29 differences between them of over 0.2 eV (0.87 on average) were 58% off, and 86% had the right sign. So rev-vdW-DF2 missed our pass mark (0.2 eV and 25%, with differences under 50% off and 85% right in sign). RPBE met it. Trends between faces are barely tested. No measured case had a halogen, a precursor or a large ligand, or was on Mo or a silicide.", "In all 26 whole reactions that were checked against tabulated enthalpies (of metal halides, carbonyls and RuO₄), all four methods put the way from the gaseous precursor to the film too far uphill, by a mean 1.6 to 1.9 eV a molecule (47% to 57% of the mean size). Their spread doesn't show this error, and how it's shared among the steps is unknown.", "That check is of clean faces. Among spectators only two values were checked, water's binding among O on Ru and CO's barrier to burning among O on Rh (with 0.44 of a layer, against the measured 0.5), and the mean absolute error was 0.18 eV (20% of the mean size) in rev-vdW-DF2, 0.33 (37%) in r²SCAN+rVV10, 0.18 (21%) in optB88-vdW and 0.27 (30%) in RPBE. These are too few for a pass.", "A lower arrangement may exist. A fragment that is no step's reactant has seldom had such a start.", "Of 161 random states and tops on covered faces, a search twice as long from another seed found one lower by over 0.1 eV for 29 (18%), by 1.12 eV at most, and only a higher one for 25. It found one for 1 of the 2 that had none.", "In 14 random cases with no spin in the narrower cells, VASP's r²SCAN+rVV10 gave the saddles' heights over their two ends within 0.008 eV of this program's on average (1.0% of their mean size), and 0.04 eV at worst."], "outcome": "The top is a saddle that was converged on DFT's forces, with a negative curvature along its mode. DFT relaxations from its two sides gave the structures before and after it. Those could stop at 0.05 eV/Å, so either may be a shelf and no true minimum.", "top_above_the_reactants_eV": {"covered": {"r²SCAN+rVV10": 0.7, "optB88-vdW": 1.28, "RPBE": 3.07}, "clean": {"rev-vdW-DF2": 0.28, "r²SCAN+rVV10": 0.24, "optB88-vdW": 0.27, "RPBE": 0.21}}, "top_above_the_free_molecule_eV": {"covered": {"r²SCAN+rVV10": 0.02, "RPBE": 3.43, "signs": "too near zero to tell"}, "clean": {"rev-vdW-DF2": -2.02, "r²SCAN+rVV10": -2.23, "optB88-vdW": -2.04, "RPBE": -0.8}}, "rise_of_the_top_from_the_clean_face_eV": {"r²SCAN+rVV10": 2.25, "optB88-vdW": 2.41, "RPBE": 4.23, "signs": "agree"}, "rates": {"about": "By transition-state theory, at kT/h over the highest in free energy of the top and the two sides, with no tunnelling, diffusion or count of equivalent paths. Where two fragments meet, a constant is per site, and is to be multiplied by both coverages. The adsorbate's atoms vibrate harmonically on a rigid slab, with imaginary modes and those under 50 cm⁻¹ raised to that, which understates the entropy of what is loosely bound. They leave out the layer's own vibrations and the entropy of its arrangements. The products apart have no energy here, so no rise to them is counted.", "°C": [200, 300, 400], "forward": {"rev-vdW-DF2_zero_point_change_to_the_top_eV": -0.01, "rev-vdW-DF2_prefactor_over_the_top_at_300_°C_per_s": "2.3e+11", "log10_rate_constant_per_s": {"rev-vdW-DF2": [0.4, 2.3, 3.7], "r²SCAN+rVV10": [4.0, 5.3, 6.2], "optB88-vdW": [-2.2, 0.2, 1.9], "RPBE": [-21.2, -15.5, -11.5], "range": [25.2, 20.8, 17.7], "range_without_RPBE": [6.2, 5.1, 4.3]}}, "from_the_gas": {"about": "Of an ideal gas that is trapped at every collision, and then either leaves or takes this step, on 15 sites a nm². It assumes a free way to where the path begins, which may be a ready hole in the layer, so the real chance may be orders of magnitude lower.", "collisions_per_site_and_s_at_10_Pa": [4200.0, 3800.0, 3500.0], "log10_chance_per_collision_if_the_way_in_is_free": {"rev-vdW-DF2": [-9.7, -8.8, -8.1], "r²SCAN+rVV10": [-5.9, -5.7, -5.5], "optB88-vdW": [-9.7, -8.8, -8.1], "RPBE": [-42.3, -35.7, -31.1], "range": [36.4, 30.0, 25.6], "range_without_RPBE": [3.8, 3.1, 2.6]}}}, "in_rev-vdW-DF2": {"apart": {"TiBr4*": "no bond to the slab"}, "along_the_path": {"before": {"eV_against_the_top_on_the_structures_mesh": -0.32, "parting_Ti1–Br3_Å": 2.65, "bonded": "Ti to 5 Al; Br to 2 Al and 1 Ti (×2); Br to 1 Al (×2)"}, "top": {"eV_against_the_top_on_the_structures_mesh": 0.0, "parting_Ti1–Br3_Å": 3.45, "bonded": "Ti to 4 Al; Br to 2 Al and 1 Ti; Br to 1 Al (×2)"}, "after": {"eV_against_the_top_on_the_structures_mesh": -0.04, "parting_Ti1–Br3_Å": 4.09, "bonded": "Ti to 3 Al and 1 Ti; Br to 2 Al and 1 Ti; Br to 1 Al (×2)"}}, "at_the_top": {"bonds_to_the_slab_Å": {"Ti1–Al(s)": [2.75, 2.78, 2.93, 3.06], "Br3–Al(s)": [2.53, 2.54], "Br3–Ti(s)": [3.12], "Br4–Al(s)": [2.62], "Br5–Al(s)": [2.62]}, "own_bonds_Å": {"Ti1–Br2": 2.4, "Ti1–Br4": 2.5, "Ti1–Br5": 2.53}, "bader_charge_e": "not given, as its basins were doubtful", "work_function_eV": {"the_layer_alone": 4.36, "with_it": 4.35}, "wavenumbers_cm-1": "21i 49 57 65 74 75 90 96 110 119 140 149 225 268 279", "to_the_nearest_spectators_Å": ["Br2–H(l) 2.64", "Br2–H(l) 2.71", "Br5–H(l) 2.85"], "structure_Å": "Ti1 0.00 0.00 1.20; Br2 1.79 0.83 2.56; Br3 -3.18 -1.34 1.34; Br4 -1.61 1.53 2.34; Br5 0.40 -2.25 2.28; Al(s) -0.50 -0.17 -1.53; Al(s) 0.89 -2.37 -0.29; Al(s) -1.80 2.01 -0.23; Al(s) 0.87 2.04 -0.42; Ti(s) -3.20 -0.16 -1.54; Al(s) -4.60 -2.42 -0.46; Al(s) -1.73 -2.43 -0.45; H(l) 3.30 -1.33 2.36; H(l) 1.96 3.45 3.24; H(l) -1.10 -4.41 3.38"}}, "notes": ["TiBr4* is bound differently on the clean face (Ti to 4 Al and 1 Ti; Br to 1 Al (×4)), so the two faces' values are of unlike states.", "The clean face's top is no saddle.", "In RPBE the reactant lies above the free molecule at this structure, so barriers and rates from that state mean little there."], "doubts": ["Some of these results are doubtful; see the notes after them."], "notes_on_the_results": {"doubts": ["TiBr4* had the program's warning on its electronic state: unconfirmed state.", "In rev-vdW-DF2 1 of 5 starts of TiBr4* didn't stay as they were. The lowest of those moved an atom of the surface by 2.0 Å, 0.09 eV above the given state.", "TiBr4* on the clean face has a moment in r²SCAN+rVV10 that differs from rev-vdW-DF2's by over 2 μB, so that energy may include the slab's own magnetism.", "TiBr4* on the clean face had the program's warning on its electronic state: unconfirmed state.", "The clean face's top has a moment in r²SCAN+rVV10 that differs from rev-vdW-DF2's by over 2 μB, so that energy may include the slab's own magnetism."]}, "run_times": ["a search for a fragment's layers with the learned potential PET-MAD (214 atoms): 10,254 s on 16 vCPUs (AMD EPYC).", "anneals by molecular dynamics, and relaxations with a learned potential, and not DFT (149 atoms): 94 s on one shared H100.", "relaxations with a learned potential, and not DFT (149 atoms): 2 s on one shared H100.", "rev-vdW-DF2 relaxation of a slab in our DFT code, 5 runs (149 atoms): 114 to 338 s each on 16 vCPUs (AMD EPYC).", "rev-vdW-DF2 single point on a slab in our DFT code, with a search for lower electronic states, 2 runs (149 atoms): 36 to 365 s each on 16 vCPUs (AMD EPYC, Intel Xeon).", "a search for a fragment's poses with the learned potential PET-MAD (89 atoms): 945 s on 16 vCPUs (Intel Xeon).", "a search for a step's saddles with the learned potential PET-MAD, 2 runs (89 to 154 atoms): 1,048 to 2,800 s each on 16 vCPUs (AMD EPYC, Intel Xeon).", "a search for a fragment's poses among spectators with the learned potential PET-MAD (154 atoms): 2,181 s on 16 vCPUs (AMD EPYC).", "rev-vdW-DF2 search for a saddle and its ends in our DFT code, with the learned potential PET-MAD choosing the steps (154 atoms): 1,938 s on 16 vCPUs (AMD EPYC).", "r²SCAN+rVV10 single point on a slab in our DFT code, with a search for lower electronic states, 2 runs (149 to 154 atoms): 142 to 339 s each on 16 vCPUs (AMD EPYC, Intel Xeon).", "optB88-vdW single point on a slab in our DFT code, with a search for lower electronic states, 2 runs (149 to 154 atoms): 52 to 128 s each on 16 vCPUs (AMD EPYC, Intel Xeon).", "RPBE single point on a slab in our DFT code, with a search for lower electronic states, 2 runs (149 to 154 atoms): 42 to 54 s each on 16 vCPUs (AMD EPYC, Intel Xeon).", "rev-vdW-DF2 single point on a slab in our DFT code, with a search for lower electronic states (154 atoms): 156 s on 32 vCPUs (AMD EPYC).", "rev-vdW-DF2 force constants of an adsorbate by finite differences in our DFT code (154 atoms): 762 s on 16 vCPUs (AMD EPYC)."]}